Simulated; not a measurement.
{"formula": "TiNb2Zn", "space_group": "P4/mmm", "property": "electric field gradients and quadrupole couplings", "method": {"name": "r²SCAN", "program": "dft", "known_error": "In our tests on 74 crystals, 83 quadrupole couplings of various elements lay typically 10% from the measured ones, and within 25% four times in five, though small ones can be far off."}, "notes": ["The gradients are for atoms at rest. Vzz is the tensor's principal value of largest size. A coupling is the size of eQVzz/h, for the isotope's tabulated quadrupole moment Q (Stone, IAEA, INDC(NDS)-0833, 2021)."], "caution": "Some of these results are doubtful; see the notes after them.", "structure": {"cell": {"a": 3.906, "c": 4.36}, "sites": [["Ti", "1a", 0, 0, 0], ["Nb", "2e", 0, 0.5, 0.5], ["Zn", "1c", 0.5, 0.5, 0]], "relaxed_in": "r²SCAN", "starting_structure": "a calculated one from the Alexandria database"}, "values": {"sites": {"Ti": {"Vzz_1e21_V_per_m2": -3.16, "asymmetry": 0.0, "isotope": "49Ti", "quadrupole_coupling_size_MHz": 18.9, "highest_NQR_line_MHz": 4.04}, "Nb": {"Vzz_1e21_V_per_m2": 2.53, "asymmetry": 0.88, "Vzz_axis": "at right angles to c", "isotope": "93Nb", "quadrupole_coupling_size_MHz": 19.6, "highest_NQR_line_MHz": 3.05}, "Zn": {"Vzz_1e21_V_per_m2": -1.34, "asymmetry": 0.0, "isotope": "67Zn", "quadrupole_coupling_size_MHz": 3.96, "highest_NQR_line_MHz": 1.19}}}, "ground_state": {"method": "r²SCAN", "program": "dft", "energy_above_hull_meV_per_atom": 62, "magnetic_order": "none"}, "notes_on_the_results": {"notes": ["By Löwdin's projections, Nb's d orbitals hold 4.65 electrons, and dxy + dx²−y² − (dxz + dyz)/2 − dz² is −0.02, with z along the axis of Vzz. These counts move charge from anions to cations, so they compare only between sites with like neighbours, and to about 0.03 electron. A positive imbalance makes Vzz more positive, but uneven p orbitals, which aren't counted, often outweigh it.", "At Ti and Zn, a coarser mesh of k-points may change the gradient by up to a quarter, or by 0.04 × 10²¹ V/m² where it is small.", "Where the asymmetry is near 1, Vzz's sign and axis say little."]}, "run_times": {"this_property": ["r²SCAN single point with electric field gradients (4 atoms, 14,400 k-points): 15 s on 16 vCPUs (Intel Xeon).", "r²SCAN single point with electric field gradients (4 atoms, 5,850 k-points): 24 s on 4 vCPUs (AMD EPYC).", "r²SCAN single point (4 atoms, 3,136 k-points): 20 s on 4 vCPUs (Intel Xeon).", "Together these used 6.9 vCPU-minutes."]}}